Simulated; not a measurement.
{"series": "As on Se in 2H-WSe₂", "what_changes": "the dopant's concentration, and with it the shape of its ordered array", "about": "These values are gathered from the members' own records, and the series may have further members that aren't given here. A pair of members is compared in the methods that have both. The methods disagree on it if two put it in opposite orders, each by more than any stated margin, and it's otherwise too close to tell if one is within that margin. Signs are counted likewise. A percentage is null where the mean size is within the margin. Agreement between methods doesn't show that they're right.", "quantities": [{"quantity": "free electrons for each dopant, with holes negative", "methods_and_checks": ["Plane-wave PAW calculations in VASP 6.6.1 (our patched build) of ordered supercells with the undoped lattice, on r²SCAN's structures (with rVV10 in a layered host), with no spin–orbit coupling. Our own script unfolds their bands onto the host's."], "members": [{"member": "1% of the Se sites (3.2×10²⁰ cm⁻³)", "r²SCAN": -1.0, "TASK": -1.0, "LAK": -1.0}, {"member": "1.56% of the Se sites (5.0×10²⁰ cm⁻³)", "r²SCAN": -1.0, "TASK": -1.0, "LAK": -1.0}, {"member": "2.08% of the Se sites (6.7×10²⁰ cm⁻³)", "HSE06": -1.0, "r²SCAN": -1.0, "TASK": -1.0, "LAK": -1.0}, {"member": "6.25% of the Se sites (2.0×10²¹ cm⁻³)", "HSE06": -1.0, "r²SCAN": -1.0, "TASK": -1.0, "LAK": -1.0}], "agreement": {"margin": 0.15, "all methods": {"on_each_member's_sign": {"agree": 4, "disagree": 0}, "on_each_pair's_order": {"agree": 0, "disagree": 0, "too_close_to_tell": 6}}, "TASK against r²SCAN": {"on_each_member's_sign": {"agree": 4, "disagree": 0}, "on_each_pair's_order": {"agree": 0, "disagree": 0, "too_close_to_tell": 6}, "mean_difference": 0.0, "mean_absolute_difference_as_percent_of_the_mean_size": 0.0, "mean_absolute_difference_in_changes_between_members_as_percent_of_their_mean_size": null}, "LAK against r²SCAN": {"on_each_member's_sign": {"agree": 4, "disagree": 0}, "on_each_pair's_order": {"agree": 0, "disagree": 0, "too_close_to_tell": 6}, "mean_difference": 0.0, "mean_absolute_difference_as_percent_of_the_mean_size": 0.0, "mean_absolute_difference_in_changes_between_members_as_percent_of_their_mean_size": null}, "HSE06 against r²SCAN": {"on_each_member's_sign": {"agree": 2, "disagree": 0}, "on_each_pair's_order": {"agree": 0, "disagree": 0, "too_close_to_tell": 1}, "mean_difference": 0.0, "mean_absolute_difference_as_percent_of_the_mean_size": 0.0, "mean_absolute_difference_in_changes_between_members_as_percent_of_their_mean_size": null}}}, {"quantity": "the change in the gap between the host's band edges, at the undoped lattice, in eV", "methods_and_checks": ["Plane-wave PAW calculations in VASP 6.6.1 (our patched build) of ordered supercells with the undoped lattice, on r²SCAN's structures (with rVV10 in a layered host), with no spin–orbit coupling. Our own script unfolds their bands onto the host's. None of these functionals has the carriers' dynamical screening, which narrows a real doped crystal's gap, and only the hybrid has part of their exchange. The gap's narrowing by carriers missed our check: for Si in β-Ga₂O₃ and Zn in GaAs, HSE06 gave only about 12% of that inferred from measurements, and the meta-GGAs about 5%. For 11 isovalent dopants in tetrahedral hosts and In₂O₃, HSE06's change of gap, with the lattice free, always had the measured sign, and a median error of 0.02 eV, or 18% (15 to 34% in the meta-GGAs). It missed our check on the differences between one host's dopants. The array's shape matters. For 147 dopants in two shapes of cell, scaled to one concentration, r²SCAN's change of gap differed by a median of 0.012 eV (28% of it), and for one in ten by over 0.04 eV, or more than its own size. The edges are the host's own, at Γ and at 0.54 of the way from Γ to K, and each is the mean of any states that the dopant splits, at one k-point of the cell. Its own states, a split-off one or another valley may lie further into the gap."], "members": [{"member": "1% of the Se sites (3.2×10²⁰ cm⁻³)", "r²SCAN": -0.028, "TASK": -0.035, "LAK": -0.031}, {"member": "1.56% of the Se sites (5.0×10²⁰ cm⁻³)", "r²SCAN": -0.037, "TASK": -0.046, "LAK": -0.041}, {"member": "2.08% of the Se sites (6.7×10²⁰ cm⁻³)", "HSE06": -0.091, "r²SCAN": -0.051, "TASK": -0.062, "LAK": -0.056}, {"member": "6.25% of the Se sites (2.0×10²¹ cm⁻³)", "HSE06": -0.241, "r²SCAN": -0.152, "TASK": -0.178, "LAK": -0.156}], "agreement": {"margin": 0.01, "all methods": {"on_each_member's_sign": {"agree": 4, "disagree": 0}, "on_each_pair's_order": {"agree": 5, "disagree": 0, "too_close_to_tell": 1}}, "TASK against r²SCAN": {"on_each_member's_sign": {"agree": 4, "disagree": 0}, "on_each_pair's_order": {"agree": 5, "disagree": 0, "too_close_to_tell": 1}, "mean_difference": -0.0133, "mean_absolute_difference_as_percent_of_the_mean_size": 19.8, "mean_absolute_difference_in_changes_between_members_as_percent_of_their_mean_size": 15.3}, "LAK against r²SCAN": {"on_each_member's_sign": {"agree": 4, "disagree": 0}, "on_each_pair's_order": {"agree": 5, "disagree": 0, "too_close_to_tell": 1}, "mean_difference": -0.004, "mean_absolute_difference_as_percent_of_the_mean_size": 6.0, "mean_absolute_difference_in_changes_between_members_as_percent_of_their_mean_size": 1.6}, "HSE06 against r²SCAN": {"on_each_member's_sign": {"agree": 2, "disagree": 0}, "on_each_pair's_order": {"agree": 1, "disagree": 0}, "mean_difference": -0.0645, "mean_absolute_difference_as_percent_of_the_mean_size": 63.5, "mean_absolute_difference_in_changes_between_members_as_percent_of_their_mean_size": 48.5}}}, {"quantity": "the Fermi level's depth into the valence band, in eV", "methods_and_checks": ["Plane-wave PAW calculations in VASP 6.6.1 (our patched build) of ordered supercells with the undoped lattice, on r²SCAN's structures (with rVV10 in a layered host), with no spin–orbit coupling. Our own script unfolds their bands onto the host's. The rise of the absorption edge, or of the Fermi level over the valence edge, missed our check: for 10 donors in oxides and GaN, HSE06's was always above the measured one, by a median of 0.24 eV, or 82%, and the meta-GGAs' by 0.23 to 0.29 eV. It had the right order in 39 of the 41 pairs of one lab's samples that differ by over 0.05 eV. Between two shapes of cell, for 120 donors and acceptors in r²SCAN, the dopant's effect on the Fermi level differed by a median of 0.006 eV (2% of its depth), and for one in ten by over 0.04 eV (9%). Its effect on the mass differed by under 4% of the mass for nine in ten. "], "members": [{"member": "1% of the Se sites (3.2×10²⁰ cm⁻³)", "r²SCAN": 0.177, "TASK": 0.185, "LAK": 0.185}, {"member": "1.56% of the Se sites (5.0×10²⁰ cm⁻³)", "r²SCAN": 0.227, "TASK": 0.232, "LAK": 0.236}, {"member": "2.08% of the Se sites (6.7×10²⁰ cm⁻³)", "HSE06": 0.291, "r²SCAN": 0.271, "TASK": 0.277, "LAK": 0.279}, {"member": "6.25% of the Se sites (2.0×10²¹ cm⁻³)"}], "agreement": {"margin": 0.03, "all methods": {"on_each_member's_sign": {"agree": 3, "disagree": 0}, "on_each_pair's_order": {"agree": 3, "disagree": 0}}, "TASK against r²SCAN": {"on_each_member's_sign": {"agree": 3, "disagree": 0}, "on_each_pair's_order": {"agree": 3, "disagree": 0}, "mean_difference": 0.00633, "mean_absolute_difference_as_percent_of_the_mean_size": 2.8, "mean_absolute_difference_in_changes_between_members_as_percent_of_their_mean_size": 3.2}, "LAK against r²SCAN": {"on_each_member's_sign": {"agree": 3, "disagree": 0}, "on_each_pair's_order": {"agree": 3, "disagree": 0}, "mean_difference": 0.00833, "mean_absolute_difference_as_percent_of_the_mean_size": 3.7, "mean_absolute_difference_in_changes_between_members_as_percent_of_their_mean_size": 1.1}}}, {"quantity": "the holes' optical mass, in free electron masses", "methods_and_checks": ["Plane-wave PAW calculations in VASP 6.6.1 (our patched build) of ordered supercells with the undoped lattice, on r²SCAN's structures (with rVV10 in a layered host), with no spin–orbit coupling. Our own script unfolds their bands onto the host's. The masses missed our check against measured plasma energies: for 10 pairs of host and dopant, HSE06's median error was 32%, and the meta-GGAs' 19 to 34%. In HSE06, Mo in In₂O₃ got no mass, and counts as a miss. P in Ge was within 1%, Sn in In₂O₃ about 10% too light, C in GaAs 45% too heavy, and Nb in SrTiO₃ 65% too light. Two labs' masses for Al in ZnO themselves differ by a factor of 1.8. Between two shapes of cell, for 120 donors and acceptors in r²SCAN, the dopant's effect on the Fermi level differed by a median of 0.006 eV (2% of its depth), and for one in ten by over 0.04 eV (9%). Its effect on the mass differed by under 4% of the mass for nine in ten."], "members": [{"member": "1% of the Se sites (3.2×10²⁰ cm⁻³)", "r²SCAN": 0.897, "TASK": 0.847, "LAK": 0.863}, {"member": "1.56% of the Se sites (5.0×10²⁰ cm⁻³)", "r²SCAN": 0.905, "TASK": 0.845, "LAK": 0.852}, {"member": "2.08% of the Se sites (6.7×10²⁰ cm⁻³)", "HSE06": 0.758, "r²SCAN": 0.863, "TASK": 0.816, "LAK": 0.829}, {"member": "6.25% of the Se sites (2.0×10²¹ cm⁻³)", "HSE06": 0.765, "r²SCAN": 0.917, "TASK": 0.832, "LAK": 0.921}], "agreement": {"margin": 0.07, "all methods": {"on_each_member's_sign": {"agree": 4, "disagree": 0}, "on_each_pair's_order": {"agree": 0, "disagree": 0, "too_close_to_tell": 6}}, "TASK against r²SCAN": {"on_each_member's_sign": {"agree": 4, "disagree": 0}, "on_each_pair's_order": {"agree": 0, "disagree": 0, "too_close_to_tell": 6}, "mean_difference": -0.0605, "mean_absolute_difference_as_percent_of_the_mean_size": 6.8, "mean_absolute_difference_in_changes_between_members_as_percent_of_their_mean_size": null}, "LAK against r²SCAN": {"on_each_member's_sign": {"agree": 4, "disagree": 0}, "on_each_pair's_order": {"agree": 0, "disagree": 0, "too_close_to_tell": 6}, "mean_difference": -0.0293, "mean_absolute_difference_as_percent_of_the_mean_size": 3.5, "mean_absolute_difference_in_changes_between_members_as_percent_of_their_mean_size": null}, "HSE06 against r²SCAN": {"on_each_member's_sign": {"agree": 2, "disagree": 0}, "on_each_pair's_order": {"agree": 0, "disagree": 0, "too_close_to_tell": 1}, "mean_difference": -0.129, "mean_absolute_difference_as_percent_of_the_mean_size": 14.4, "mean_absolute_difference_in_changes_between_members_as_percent_of_their_mean_size": null}}}, {"quantity": "the holes' optical mass over that of the undoped host's rigid bands with as many, less one, in %", "methods_and_checks": ["Plane-wave PAW calculations in VASP 6.6.1 (our patched build) of ordered supercells with the undoped lattice, on r²SCAN's structures (with rVV10 in a layered host), with no spin–orbit coupling. Our own script unfolds their bands onto the host's. Between two shapes of cell, for 120 donors and acceptors in r²SCAN, the dopant's effect on the Fermi level differed by a median of 0.006 eV (2% of its depth), and for one in ten by over 0.04 eV (9%). Its effect on the mass differed by under 4% of the mass for nine in ten."], "members": [{"member": "1% of the Se sites (3.2×10²⁰ cm⁻³)", "r²SCAN": 5.0, "TASK": 4.0, "LAK": 4.0}, {"member": "1.56% of the Se sites (5.0×10²⁰ cm⁻³)", "r²SCAN": 6.0, "TASK": 5.0, "LAK": 5.0}, {"member": "2.08% of the Se sites (6.7×10²⁰ cm⁻³)", "HSE06": 0.0, "r²SCAN": 4.0, "TASK": 3.0, "LAK": 3.0}, {"member": "6.25% of the Se sites (2.0×10²¹ cm⁻³)", "HSE06": -8.0, "r²SCAN": 2.0, "TASK": -3.0, "LAK": 6.0}], "agreement": {"margin": 8.0, "all methods": {"on_each_member's_sign": {"agree": 0, "disagree": 0, "too_close_to_tell": 4}, "on_each_pair's_order": {"agree": 0, "disagree": 0, "too_close_to_tell": 6}}, "TASK against r²SCAN": {"on_each_member's_sign": {"agree": 0, "disagree": 0, "too_close_to_tell": 4}, "on_each_pair's_order": {"agree": 0, "disagree": 0, "too_close_to_tell": 6}, "mean_difference": -2.0, "mean_absolute_difference_as_percent_of_the_mean_size": null, "mean_absolute_difference_in_changes_between_members_as_percent_of_their_mean_size": null}, "LAK against r²SCAN": {"on_each_member's_sign": {"agree": 0, "disagree": 0, "too_close_to_tell": 4}, "on_each_pair's_order": {"agree": 0, "disagree": 0, "too_close_to_tell": 6}, "mean_difference": 0.25, "mean_absolute_difference_as_percent_of_the_mean_size": null, "mean_absolute_difference_in_changes_between_members_as_percent_of_their_mean_size": null}, "HSE06 against r²SCAN": {"on_each_member's_sign": {"agree": 0, "disagree": 0, "too_close_to_tell": 2}, "on_each_pair's_order": {"agree": 0, "disagree": 0, "too_close_to_tell": 1}, "mean_difference": -7.0, "mean_absolute_difference_as_percent_of_the_mean_size": null, "mean_absolute_difference_in_changes_between_members_as_percent_of_their_mean_size": null}}}, {"quantity": "the change in the gap once the lattice is free, in eV", "methods_and_checks": ["Plane-wave PAW calculations in VASP 6.6.1 (our patched build) of ordered supercells with the undoped lattice, on r²SCAN's structures (with rVV10 in a layered host), with no spin–orbit coupling. Our own script unfolds their bands onto the host's. None of these functionals has the carriers' dynamical screening, which narrows a real doped crystal's gap, and only the hybrid has part of their exchange. The gap's narrowing by carriers missed our check: for Si in β-Ga₂O₃ and Zn in GaAs, HSE06 gave only about 12% of that inferred from measurements, and the meta-GGAs about 5%. For 11 isovalent dopants in tetrahedral hosts and In₂O₃, HSE06's change of gap, with the lattice free, always had the measured sign, and a median error of 0.02 eV, or 18% (15 to 34% in the meta-GGAs). It missed our check on the differences between one host's dopants. The array's shape matters. For 147 dopants in two shapes of cell, scaled to one concentration, r²SCAN's change of gap differed by a median of 0.012 eV (28% of it), and for one in ten by over 0.04 eV, or more than its own size. The edges are the host's own, at Γ and at 0.54 of the way from Γ to K, and each is the mean of any states that the dopant splits, at one k-point of the cell. Its own states, a split-off one or another valley may lie further into the gap. To that is added the undoped host's change of gap, in r²SCAN+rVV10, under the strain that would free the doped cell."], "members": [{"member": "1.56% of the Se sites (5.0×10²⁰ cm⁻³)", "r²SCAN": -0.064, "TASK": -0.073, "LAK": -0.068}, {"member": "2.08% of the Se sites (6.7×10²⁰ cm⁻³)", "HSE06": -0.124, "r²SCAN": -0.085, "TASK": -0.095, "LAK": -0.089}, {"member": "6.25% of the Se sites (2.0×10²¹ cm⁻³)", "HSE06": -0.3, "r²SCAN": -0.211, "TASK": -0.237, "LAK": -0.215}], "agreement": {"margin": 0.01, "all methods": {"on_each_member's_sign": {"agree": 3, "disagree": 0}, "on_each_pair's_order": {"agree": 3, "disagree": 0}}, "TASK against r²SCAN": {"on_each_member's_sign": {"agree": 3, "disagree": 0}, "on_each_pair's_order": {"agree": 3, "disagree": 0}, "mean_difference": -0.015, "mean_absolute_difference_as_percent_of_the_mean_size": 12.5, "mean_absolute_difference_in_changes_between_members_as_percent_of_their_mean_size": 11.6}, "LAK against r²SCAN": {"on_each_member's_sign": {"agree": 3, "disagree": 0}, "on_each_pair's_order": {"agree": 3, "disagree": 0}, "mean_difference": -0.004, "mean_absolute_difference_as_percent_of_the_mean_size": 3.3, "mean_absolute_difference_in_changes_between_members_as_percent_of_their_mean_size": 0.0}, "HSE06 against r²SCAN": {"on_each_member's_sign": {"agree": 2, "disagree": 0}, "on_each_pair's_order": {"agree": 1, "disagree": 0}, "mean_difference": -0.064, "mean_absolute_difference_as_percent_of_the_mean_size": 43.2, "mean_absolute_difference_in_changes_between_members_as_percent_of_their_mean_size": 39.7}}}, {"quantity": "the lattice's mean linear strain over the dopants' density, in Å³", "methods_and_checks": ["r²SCAN+rVV10 in VASP 6.6.1 (our patched build): the stress of an ordered supercell, relaxed at the undoped lattice, over the host's stiffness. Against measured lattices, for 17 dopants in Si, Ge, diamond, GaAs, GaSb and two oxides, the median error in the strain over the dopants' density was 0.25 Å³, or 9%, with every sign right, which passed our check. In those oxides, Nb's in SrTiO₃ was 1% too large, and Sn's in In₂O₃ 37% too small. It has no layered host. "], "members": [{"member": "1.56% of the Se sites (5.0×10²⁰ cm⁻³)", "r²SCAN+rVV10": -2.11}, {"member": "2.08% of the Se sites (6.7×10²⁰ cm⁻³)", "r²SCAN+rVV10": -1.88}, {"member": "6.25% of the Se sites (2.0×10²¹ cm⁻³)", "r²SCAN+rVV10": -1.15}]}, {"quantity": "the strain across c over the dopants' density, in Å³", "methods_and_checks": ["r²SCAN+rVV10 in VASP 6.6.1 (our patched build): the stress of an ordered supercell, relaxed at the undoped lattice, over the host's stiffness. Against measured lattices, for 17 dopants in Si, Ge, diamond, GaAs, GaSb and two oxides, the median error in the strain over the dopants' density was 0.25 Å³, or 9%, with every sign right, which passed our check. In those oxides, Nb's in SrTiO₃ was 1% too large, and Sn's in In₂O₃ 37% too small. It has no layered host. "], "members": [{"member": "1.56% of the Se sites (5.0×10²⁰ cm⁻³)", "r²SCAN+rVV10": 2.36}, {"member": "2.08% of the Se sites (6.7×10²⁰ cm⁻³)", "r²SCAN+rVV10": 2.13}, {"member": "6.25% of the Se sites (2.0×10²¹ cm⁻³)", "r²SCAN+rVV10": 1.21}]}, {"quantity": "the strain along c over the dopants' density, in Å³", "methods_and_checks": ["r²SCAN+rVV10 in VASP 6.6.1 (our patched build): the stress of an ordered supercell, relaxed at the undoped lattice, over the host's stiffness. Against measured lattices, for 17 dopants in Si, Ge, diamond, GaAs, GaSb and two oxides, the median error in the strain over the dopants' density was 0.25 Å³, or 9%, with every sign right, which passed our check. In those oxides, Nb's in SrTiO₃ was 1% too large, and Sn's in In₂O₃ 37% too small. It has no layered host. "], "members": [{"member": "1.56% of the Se sites (5.0×10²⁰ cm⁻³)", "r²SCAN+rVV10": -11.05}, {"member": "2.08% of the Se sites (6.7×10²⁰ cm⁻³)", "r²SCAN+rVV10": -9.92}, {"member": "6.25% of the Se sites (2.0×10²¹ cm⁻³)", "r²SCAN+rVV10": -5.88}]}]}